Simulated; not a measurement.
{"formula": "Sc2CrZrS6", "space_group": "R3", "property": "orbital make-up of the electronic states", "method": {"name": "r²SCAN, with Löwdin's projections of the states", "program": "our DFT code", "known_error": "In our tests on 61 crystals, our DFT code and VASP agreed within 0.05 eV on a centre and 1 point on a share nine times in ten, but another choice of orbitals often changes a share by 10 to 60% of itself, and typically moves a centre by 0.1 eV, or by 0.3 for an early metal's d and 0.7 for a metal's p."}, "notes": ["Our DFT code projects the states on free atoms' orbitals, made orthogonal by Löwdin's method, and our own script averages over energy, so counts and shares are approximate.", "A shell's centre is the mean energy of the middle 80% of its filled states, over all its element's atoms, and its marks are the means around their 10% and 90% points. Its count includes its share of the bonds, so a formally empty shell has one too.", "Energies are from the Fermi level, and states are counted down to −17 eV. A shell may have gaps between its marks, so its centre is a mean and needn't be a level. Weight in a distant band can pull a mark far out, and the centre too.", "Densities of states are of both spins, and are converged to about 5%, except beside narrow peaks and in dips. Those at the Fermi level are averaged over about 0.1 eV, so beside a steep edge they take in its tail.", "The rest of the states lies in shells that aren't named, such as most elements' outer s, or in no orbital, as between the atoms. Most metals' empty p shells aren't projected on, so their neighbours' counts and shares take in part of that weight.", "The d shell of Sc is wide enough to take in part of the neighbours' states, so its weight in the filled states and at the Fermi level can be too high.", "The remaining notes are on the crystal's structure and ground state.", "Without a U, r²SCAN can turn an insulating sulfide or selenide with moments into a metal, as r²SCAN did GaV₄S₈ in our tests, though most such metals had no gap in HSE06 either.", "r²SCAN can give a metal moments that are too large, or that the real one lacks, and can choose the wrong order."], "caution": "The crystal's structure or ground state is in some doubt; see the notes after the results.", "structure": {"cell": {"a": 6.364, "c": 17.548}, "sites": [["Sc", "3a", 0, 0, 0], ["Sc", "3a", 0, 0, 0.5002], ["Cr", "3a", 0, 0, 0.1893], ["Zr", "3a", 0, 0, 0.6899], ["S", "9b", 0.0232, 0.3466, 0.262], ["S", "9b", 0.0304, 0.6748, 0.7651]], "relaxed_in": "r²SCAN", "starting_structure": "a calculated one from the Alexandria database"}, "values": {"filled_shells": {"Sc 3d": {"electrons_per_atom": 1.6, "centre_eV": null, "lower_mark_eV": null, "upper_mark_eV": -2.1}, "Cr 3d": {"electrons_per_atom": 4.7, "centre_eV": -2.73, "lower_mark_eV": -5.4, "upper_mark_eV": -1.0}, "Zr 4d": {"electrons_per_atom": 2.6, "centre_eV": null, "lower_mark_eV": null, "upper_mark_eV": -1.3}, "S 3p": {"electrons_per_atom": 4.8, "centre_eV": -3.87, "lower_mark_eV": -5.6, "upper_mark_eV": -2.2}}, "states_at_the_fermi_level_per_eV_per_atom": 0.3, "mean_states_per_eV_per_atom_in_ranges_from_the_fermi_level": {"−1.5 to 0 eV": 0.082, "−0.3 to 0 eV": 0.31, "0 to 0.3 eV": 0.33, "0 to 1.5 eV": 0.63}, "shares_at_the_fermi_level_percent": {"Cr 3d": 38, "Zr 4d": 22, "S 3p": 17, "Sc 3d": 15, "the rest": 7}, "states_at_the_fermi_level_per_eV_per_atom_of_its_element": {"Sc 3d": 0.23, "Cr 3d": 1.12, "Zr 4d": 0.66, "S 3p": 0.086}}, "ground_state": {"method": "r²SCAN", "program": "our DFT code", "energy_above_hull_meV_per_atom": 67, "magnetic_order": "ferromagnetic"}, "notes_on_the_results": {"notes": ["Part of Sc 3d lies far down, among the s bands, which pull its lower mark down to −10.7 eV, and can pull its centre too, which comes out at −4.30 eV, so neither is given as a value.", "Part of Zr 4d lies far down, among the s bands, which pull its lower mark down to −11.0 eV, and can pull its centre too, which comes out at −4.58 eV, so neither is given as a value.", "Within 1.5 eV of the Fermi level the density of states, per eV and atom and averaged over about 0.1 eV, is highest (1.20) at +1.45 eV. Unaveraged, it is under 0.002, as in a gap or a very light band, from about −1.38 to −0.43 eV.", "The remaining notes are on the crystal's structure and ground state.", "The Cr ions lie on a symmetry axis and, by a rough count from the net moment, may have their d level partly filled. Uniform strains that split it led to no clearly lower state, but no run started from a Jahn–Teller distortion that alternates from ion to ion. So r²SCAN could have missed a gap that needs such a distortion, or an order of the orbitals or charges."]}, "run_times": {"this_property": ["Our DFT code, r²SCAN single point with density of states (10 atoms, 7×7×7 k-mesh, 13×13×13 k-mesh for the density of states, spin-polarised): 1.7 min on 16 vCPUs (AMD EPYC)."]}}